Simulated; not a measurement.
{"formula": "HfSnO4", "space_group": "I4_1/a", "property": "infrared spectrum", "method": {"name": "r²SCAN, from the harmonic vibrations at Γ and the Born charges", "program": "dft", "known_error": "In our tests of r²SCAN on 200 measured infrared and Raman lines of 41 crystals, half of the frequencies were within 1.6% and nine in ten within 7%, soft ones worst, but no intensity was compared with a measurement."}, "notes": ["By symmetry, the optical modes are 3Ag + 5Bg + 5Eg, seen in Raman spectra alone; 4Au + 4Eu, seen in infrared spectra alone; and 3Bu, seen in neither.", "Only a few kinds of bond are examined in naming a mode's motion, so it may also stretch others.", "The lines are at their harmonic, transverse frequencies, and a negative one is imaginary. Stability away from Γ wasn't calculated. Intensities are areas, averaged over directions and for a mole of the formula as it's written. A relative one has the largest as 100, and is null where symmetry forbids the line. Brackets give the direction of the field that is absorbed. Only the main shares of the kinetic energy are given.", "The values leave out spin–orbit coupling.", "The remaining notes are on the crystal's structure and ground state.", "The gap in r²SCAN is typically 20 to 30% too narrow, by our tests."], "values": {"infrared_active_lines": 8, "strongest_line_cm-1": null, "as_calculated_for_the_unstable_structure": {"strongest_line_cm-1": 605, "its_intensity_km_per_mol": 1330, "total_intensity_km_per_mol": 5171, "highest_polar_longitudinal_frequency_cm-1": 737, "lines": [{"frequency_cm-1": -55, "symmetry": "Au (∥ c)", "relative_intensity": 10, "raman_active": false, "kinetic_energy": "Sn 49%, O 35%, Hf 16%"}, {"frequency_cm-1": 53, "symmetry": "Eu (⊥ c)", "relative_intensity": 74, "raman_active": false, "kinetic_energy": "O 86%"}, {"frequency_cm-1": 78, "symmetry": "Bg", "relative_intensity": null, "raman_active": true, "kinetic_energy": "Sn 55%, Hf 31%"}, {"frequency_cm-1": 127, "symmetry": "Eg", "relative_intensity": null, "raman_active": true, "kinetic_energy": "Hf 65%, Sn 32%"}, {"frequency_cm-1": 202, "symmetry": "Eg", "relative_intensity": null, "raman_active": true, "kinetic_energy": "Sn 53%, Hf 33%"}, {"frequency_cm-1": 212, "symmetry": "Eu (⊥ c)", "relative_intensity": 18, "raman_active": false, "kinetic_energy": "Hf 47%, Sn 40%"}, {"frequency_cm-1": 212, "symmetry": "Ag", "relative_intensity": null, "raman_active": true, "kinetic_energy": "O 100%"}, {"frequency_cm-1": 217, "symmetry": "Bg", "relative_intensity": null, "raman_active": true, "kinetic_energy": "Hf 67%, Sn 22%"}, {"frequency_cm-1": 222, "symmetry": "Au (∥ c)", "relative_intensity": 43, "raman_active": false, "kinetic_energy": "O 60%, Hf 33%"}, {"frequency_cm-1": 248, "symmetry": "Bu", "relative_intensity": null, "raman_active": false, "kinetic_energy": "O 100%"}, {"frequency_cm-1": 319, "symmetry": "Ag", "relative_intensity": null, "raman_active": true, "kinetic_energy": "O 100%"}, {"frequency_cm-1": 322, "symmetry": "Bg", "relative_intensity": null, "raman_active": true, "kinetic_energy": "O 82%, Sn 18%"}, {"frequency_cm-1": 359, "symmetry": "Eg", "relative_intensity": null, "raman_active": true, "kinetic_energy": "O 89%"}, {"frequency_cm-1": 419, "symmetry": "Au (∥ c)", "relative_intensity": 62, "raman_active": false, "kinetic_energy": "O 90%"}, {"frequency_cm-1": 426, "symmetry": "Eu (⊥ c)", "relative_intensity": 79, "raman_active": false, "kinetic_energy": "O 94%"}, {"frequency_cm-1": 475, "symmetry": "Eg", "relative_intensity": null, "raman_active": true, "kinetic_energy": "O 98%"}, {"frequency_cm-1": 550, "symmetry": "Bg", "relative_intensity": null, "raman_active": true, "kinetic_energy": "O 97%"}, {"frequency_cm-1": 605, "symmetry": "Eu (⊥ c)", "relative_intensity": 100, "raman_active": false, "kinetic_energy": "O 89%", "motion": "stretches Sn–O"}, {"frequency_cm-1": 627, "symmetry": "Bu", "relative_intensity": null, "raman_active": false, "kinetic_energy": "O 100%"}, {"frequency_cm-1": 653, "symmetry": "Au (∥ c)", "relative_intensity": 2, "raman_active": false, "kinetic_energy": "O 97%", "motion": "stretches Sn–O"}, {"frequency_cm-1": 687, "symmetry": "Bg", "relative_intensity": null, "raman_active": true, "kinetic_energy": "O 96%", "motion": "stretches Sn–O"}, {"frequency_cm-1": 702, "symmetry": "Bu", "relative_intensity": null, "raman_active": false, "kinetic_energy": "O 100%", "motion": "stretches Sn–O"}, {"frequency_cm-1": 734, "symmetry": "Ag", "relative_intensity": null, "raman_active": true, "kinetic_energy": "O 100%", "motion": "stretches Sn–O"}, {"frequency_cm-1": 737, "symmetry": "Eg", "relative_intensity": null, "raman_active": true, "kinetic_energy": "O 96%", "motion": "stretches Sn–O"}]}}, "structure": {"origin_choice": 2, "cell": {"a": 5.071, "c": 10.563}, "sites": [["Hf", "4a", 0, 0.25, 0.125], ["Sn", "4b", 0, 0.25, 0.625], ["O", "16f", 0.2072, 0.02, 0.2832]], "relaxed_in": "r²SCAN", "starting_structure": "a calculated one from the Open Quantum Materials Database"}, "ground_state": {"method": "r²SCAN", "program": "dft", "energy_above_hull_meV_per_atom": 88, "magnetic_order": "none"}, "notes_on_the_results": {"notes": ["No line or strength counts as a value, since the structure is unstable.", "The Born charges, as means over directions and each element's atoms, are 5.20 for Hf, 4.28 for Sn and −2.37 for O. A line's dipole needn't follow from the mean Born charges, since their principal values run from −2.91 to −1.76 for O.", "An imaginary frequency means that in r²SCAN the crystal would distort along that vibration. Moving the atoms along the vibration at 55i cm⁻¹ would lower the space group to I4_1.", "The remaining notes are on the crystal's structure and ground state.", "Another structure of this formula, one from Alexandria in space group I4_1md, lies 38 meV per atom below the crystal."]}, "run_times": {"this_property": ["r²SCAN DFPT Γ-point phonons, permittivity and Born charges with their ground state (12 atoms, 75 k-points, further k-points of its own for the field's response): 33 s on 16 vCPUs (Intel Xeon)."]}}